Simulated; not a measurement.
{"formula": "LuRhF6", "space_group": "Fm-3m", "property": "effective masses", "method": {"name": "r²SCAN without spin–orbit coupling or phonons, as the bare bands' conductivity masses, averaged over each edge's carriers at 300 K", "program": "The DFT code and BoltzTraP2 26.3.1"}, "notes": ["The distance to the next band is the least at one k-point, among the states within 0.1 eV of the edge.", "Spin–orbit coupling on its heavy atoms can change the masses markedly.", "r²SCAN puts lutetium's filled 4f level too high, so it may form the valence top here or mix into it, where a real crystal's doesn't.", "The remaining notes are on the crystal's structure and ground state.", "In our tests on compounds of Rh, Ir, Pd, Pt or Au with oxygen or a halogen, the gap in r²SCAN was typically 30 to 50% narrower than HSE06's, which may itself be too wide."], "caution": "Some of these results are doubtful; see the notes after them.", "values": {"electron_mass_mₑ": 1.6, "electron_density_of_states_mass_mₑ": 12, "effective_density_of_conduction_states_at_300_K_per_cm3": 1e+21, "conduction_bottom_at": "Γ", "distance_to_the_next_conduction_band_eV": 0.0, "hole_mass_mₑ": 8.7, "hole_density_of_states_mass_mₑ": 29, "effective_density_of_valence_states_at_300_K_per_cm3": 4e+21, "valence_top_at": "W", "distance_to_the_next_valence_band_eV": 0.0}, "structure": {"cell": {"a": 8.18}, "sites": [["Lu", "4a", 0, 0, 0], ["Rh", "4b", 0.5, 0.5, 0.5], ["F", "24e", 0.259, 0, 0]], "relaxed_in": "r²SCAN", "starting_structure": "a calculated one from the Alexandria database"}, "ground_state": {"method": "r²SCAN", "program": "dft", "energy_above_hull_meV_per_atom": 72, "magnetic_order": "none"}, "notes_on_the_results": {"notes": ["The conduction band comes within 0.02 eV of its bottom at X too.", "Two bands meet at the conduction bottom, to within 5 meV.", "The valence band comes within 0.02 eV of its top at X too.", "The gap of these bands, 2.48 eV, is well under HSE06's with spin–orbit coupling, 4.32, but HSE06 can overstate the gaps of such compounds, so either may be the nearer."], "on_the_method": {"known_error": "We have no test on bands as narrow as its holes', whose masses depend strongly on the functional, and whose real carriers often hop as small polarons."}}, "run_times": {"this_property": ["r²SCAN single point with band energies, 4 runs (8 atoms, 4×4×4 k-mesh): from 5 s (bands at 1 k-point) to 14 s (bands at 61 k-points) on 4 vCPUs (Intel Xeon), summing to 38 s.", "r²SCAN single point with band energies, 3 runs (8 atoms, 4×4×4 k-mesh): from 4 s to 17 s (both of those: bands at 320 k-points) on 16 vCPUs, summing to 29 s.", "BoltzTraP2, band interpolation and Boltzmann transport (8 atoms, 5 bands, 407 irreducible k-points): 16 s on 4 vCPUs (AMD EPYC).", "Together these used 11 vCPU-minutes."]}}